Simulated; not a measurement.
{"material": "amorphous Ta₀.₈Mg₀.₂O₂.₂ on SiGe₃", "family": "amorphous insulators on silicon, germanium and other cubic channels", "design": {"channel": "SiGe3", "host": "Ta", "guest": "Mg", "share": 0.2, "nitrogen": 0}, "what": "band alignment of amorphous Ta₀.₈Mg₀.₂O₂.₂ and SiGe₃(001), as the mean of 10 stacks", "method": "A stack is periodic, with two abrupt interfaces on SiGe₃(001), and has no native oxide, interlayer, hydrogen or fixed charge. The insulator has just enough extra anions to take the electrons of the faces' cut bonds. The channel is an unstrained, ordered cell of eight atoms, and not a random alloy. The insulator was melted and quenched between the faces by the learned potential PET-MAD, with every mass set to 25 u, under restraints that keep the channel whole, its back bonds free of anions, the anions apart and the film unpolarised. Then r²SCAN relaxed it for up to about eight steps at one k-point, with the channel's inner planes held, and lined up the two sides by the potentials at their atoms. The insulator's edges are medians over 6 cells of the glass alone, which PET-MAD quenched and r²SCAN relaxed. They are from PBE0 with 1/ε∞ of exact exchange, in one snapshot of PET-MAD's zero-point and 300 K vibrations. The channel's edges are HSE06's at r²SCAN's lattice, with the valence edge raised as spin–orbit coupling raises r²SCAN's. The code is our DFT code, but for the channel's lattice and spin–orbit shift and the glass's ε∞, which are VASP's. The optical permittivity is from r²SCAN in VASP.", "check_against_measurements": {"summary": "This method failed its check, against internal photoemission from one group on 12 channels and photoemission from seven groups on silicon. Between channels, a change in the insulator's conduction edge over the channel's valence edge was 0.68 eV off (root mean square), where 0.5 was allowed and predicting no change gives 0.70. A change of insulator was 0.69 eV off for electrons, against 0.64, and 0.87 for holes, against 0.92. Without silica, both were about twice as far off as predicting no change. Against internal photoemission, the conduction edges of insulators other than silica lay 0.5 eV too low on silicon, on average, and 0.5 eV too high on germanium. Barriers for holes were 0.7 eV too high on average, and Al₂O₃'s and HfO₂'s on silicon 0.9 to 2.3 eV too high. Nine of the alloy channels weren't compared, SiGe among them. The channel's gap, which the barrier for electrons subtracts, is unchecked, as are the density, the permittivity and the bonds.", "properties": {}}, "caveats": ["The potential feels no long-range field, and it sets where the ions near the interface end up, and so the interface's dipole. Melting eight pairs again in r²SCAN moved their mean barriers by up to 0.7 eV, and the standard errors leave that out.", "A stack has a gap if r²SCAN gives it over 0.3 eV at its one k-point. The others are averaged in, and the mean is unsound if they are the majority.", "By our own rule, a cell is partly crystallised if its cations' strongest Bragg peak is over half a perfect crystal's. Glassy ones have 0.15 to 0.4 of it, and some lie between.", "The hybrid's gaps of these glasses can miss those of real films by about 2 eV either way. Silica's is 9.9 eV against a measured 8.9 (Afanas'ev and Stesmans, 2000)."], "percent_of_stacks_with_a_gap": 90.0, "channel_gap_ev": 0.817, "values": {"electron_barrier_ev": 1.416, "hole_barrier_ev": 3.678, "insulator_gap_ev": 5.911, "density_g_cm3": 6.544, "optical_permittivity": 3.766}, "standard_errors_of_sampling": {"electron_barrier_ev": 0.152, "hole_barrier_ev": 0.168, "insulator_gap_ev": 0.104, "density_g_cm3": 0.15, "optical_permittivity": 0.08}, "standard_deviation_between_stacks_ev": 0.438, "with_the_glass_edges_from": {"r2scan": {"electron_barrier_ev": 0.609, "hole_barrier_ev": 2.638}, "hse06": {"electron_barrier_ev": 0.998, "hole_barrier_ev": 3.33}, "dielectric_dependent_pbe0_at_rest": {"electron_barrier_ev": 1.403, "hole_barrier_ev": 3.862}}, "partly_crystallised_but_counted_with_the_rest": {"stacks": "0 of 10", "cells_of_the_glass": "0 of 6"}, "definitions": "The barrier for holes is the channel's valence edge less the insulator's, and that for electrons is the insulator's conduction edge less the channel's. By our own rule, the glass's valence edge passes over one filled level for every 20 anions, which in oxides usually puts it 0.2 to 0.7 eV under the highest, and with nitrogen can put it further. Its conduction edge passes over up to as many empty levels that are spread over fewer than ten atoms.", "run_times": ["r²SCAN and HSE06 on the channel's crystal in our DFT code (8 atoms): 227 s on 16 vCPUs (AMD EPYC).", "melt, quench and vibrations of the glass with PET-MAD, 6 runs (96 atoms): 1,979 to 2,067 s each on 4 vCPUs (AMD EPYC).", "r²SCAN relaxation of the glass in our DFT code, 6 runs (96 atoms): 147 to 316 s each on 16 vCPUs (AMD EPYC).", "levels of the glass in our DFT code, once with HSE06 and twice with dielectric-dependent PBE0, 6 runs (96 atoms): 260 to 437 s each on 16 vCPUs (AMD EPYC, Intel Xeon).", "melt and quench of the insulator on the channel with PET-MAD, 10 runs (232 atoms): 490 to 1,484 s each on 16 vCPUs (AMD EPYC, Intel Xeon).", "r²SCAN relaxation of the stack in our DFT code, 10 runs (232 atoms): 252 to 480 s each on 16 vCPUs (AMD EPYC, Intel Xeon)."]}